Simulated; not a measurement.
{"formula": "KPrS2", "space_group": "R-3m", "property": "Seebeck coefficient against doping and temperature", "of": {"carriers": "electrons"}, "method": {"name": "Boltzmann equation at a constant relaxation time, on r²SCAN's bands with spin–orbit coupling and without rVV10", "program": "VASP 6.6.1 and BoltzTraP2 26.3.1", "known_error": "In our only tests with gaps over 1 eV in r²SCAN, on three oxides and TiCoSb, whose gaps reach 2.2 eV, it fell short of all 14 measured coefficients, typically by a third."}, "notes": ["The bands are VASP's, with its own PAW files, since our DFT code can't give spin–orbit coupling with the PAW files that we made to hold 4f in the core. So their gap without the coupling can differ from the ground state's.", "BoltzTraP2 interpolated the bands from 240 k-points that symmetry leaves distinct, and misses further points near the edges by about 2 meV.", "Each mass is that of one parabolic band with as many electrons and the same conductivity or Seebeck coefficient.", "The values without an axis are for grains of all orientations side by side.", "While one sign of carrier conducts, the coefficient depends on how the relaxation time changes with energy, and not on its length. The second set of values has scattering in proportion to the density of states, which in doped crystals missed measurements by more, nearly always falling short, and sometimes had the wrong sign.", "The highest power factor is sought among the dopings of 10¹⁷ to 10²¹ per cm³ that give the coefficient the carriers' own sign, and leave the Fermi level within 0.5 eV of the gap.", "Doping only moves the Fermi level in the static crystal's bands, which is crude at 10²¹ per cm³. Phonon drag and polarons are left out, and whether the crystal can be so doped or so heated isn't calculated.", "The remaining notes are on the crystal's structure and ground state.", "Pr is calculated as trivalent, with its 4f electrons held in the core, so their moment and levels are left out. Its PAW file is pslibrary's, regenerated with an added f projector that was set by agreement with VASP.", "The gap in r²SCAN+rVV10 is usually too narrow, but the 4f levels that are left out, above all Pr's and Tb's, can really lie inside a wide gap, and make the real one narrower still."], "caution": "The crystal's structure or ground state is in some doubt; see the notes after the results.", "structure": {"cell": {"a": 4.206, "c": 21.872}, "sites": [["K", "3a", 0, 0, 0], ["Pr", "3b", 0, 0, 0.5], ["S", "6c", 0, 0, 0.2375]], "relaxed_in": "r²SCAN+rVV10", "starting_structure": "a measured one from the Crystallography Open Database"}, "values": {"net_doping_per_cm3": [1e+18, 1e+19, 1e+20, 1e+21], "seebeck_coefficient_microvolt_per_K": {"300 K": [-536, -340, -157, -43], "600 K": [-628, -430, -238, -85], "900 K": [-683, -485, -290, -120]}, "seebeck_coefficient_with_scattering_by_density_of_states_microvolt_per_K": {"300 K": [-485, -290, -117, -22], "600 K": [-576, -379, -190, -46], "900 K": [-628, -430, -236, -73]}, "seebeck_coefficient_by_axis_microvolt_per_K": {"a": {"300 K": [-537, -341, -158, -45], "600 K": [-630, -432, -240, -88], "900 K": [-687, -489, -294, -126]}, "c": {"300 K": [-534, -338, -155, -39], "600 K": [-622, -424, -232, -72], "900 K": [-670, -472, -276, -98]}}, "conductivity_over_relaxation_time_1e18_per_ohm_m_s": {"300 K": [0.049, 0.49, 4.8, 43], "600 K": [0.047, 0.47, 4.6, 42], "900 K": [0.045, 0.45, 4.4, 41]}, "conductivity_over_relaxation_time_by_axis_1e18_per_ohm_m_s": {"a": {"300 K": [0.054, 0.54, 5.4, 49], "600 K": [0.053, 0.53, 5.2, 49], "900 K": [0.051, 0.51, 5.0, 48]}, "c": {"300 K": [0.038, 0.38, 3.7, 30], "600 K": [0.035, 0.35, 3.4, 29], "900 K": [0.032, 0.32, 3.2, 26]}}, "fermi_level_above_the_conduction_band_bottom_eV": {"300 K": [-0.1, -0.04, 0.04, 0.24], "600 K": [-0.25, -0.13, 0.0, 0.23], "900 K": [-0.42, -0.24, -0.06, 0.21]}, "conductivity_mass_in_electron_masses": {"300 K": [0.58, 0.58, 0.59, 0.65], "600 K": [0.6, 0.6, 0.61, 0.67], "900 K": [0.63, 0.63, 0.64, 0.69]}, "seebeck_mass_in_electron_masses": {"300 K": [1.4, 1.4, 1.4, 1.5], "600 K": [1.4, 1.4, 1.4, 1.5], "900 K": [1.4, 1.4, 1.5, 1.5]}, "highest_power_factor_over_relaxation_time_1e10_W_per_m_K2_s": {"300 K": 12, "600 K": 33, "900 K": 59}, "doping_at_that_power_factor_per_cm3": {"300 K": 2e+20, "600 K": 4e+20, "900 K": 8e+20}, "seebeck_coefficient_at_that_power_factor_microvolt_per_K": {"300 K": -129, "600 K": -134, "900 K": -137}, "gap_of_these_bands_eV": 2.54}, "ground_state": {"method": "r²SCAN+rVV10", "program": "our DFT code", "energy_above_hull_meV_per_atom": 0, "magnetic_order_without_4f_moments": "none"}, "notes_on_the_results": {"notes": ["The bands have a gap of 2.54 eV, against a gap of 2.59 eV without spin–orbit coupling. The 4f electrons of Pr are held in the core. That leaves out their moments, which would scatter the carriers, and their levels, which may lie in the gap and trap them.", "Within 0.3 eV of their bottom, the conduction bands have minima at the zone-boundary point k = (0, 0.5, 1) (3 valleys). Here k is in the reciprocal axes of the conventional cell. Valleys with a barrier of under 15 meV between them count as one.", "The remaining notes are on the crystal's structure and ground state.", "Learned potentials relaxed some other structures of this formula and put them higher, and DFT didn't calculate them, so one may still be lower."]}, "run_times": {"this_property": ["VASP, r²SCAN single point, 2 runs (4 atoms): 15 s (49 k-points, light settings) and 33 s (196 k-points) on 4 vCPUs (AMD EPYC).", "VASP, r²SCAN single point with band energies (4 atoms, 108 k-points, bands at 77 k-points): 74 s on 4 vCPUs (AMD EPYC).", "VASP, r²SCAN+SOC single point with band energies, 3 runs (4 atoms, 108 k-points): from 3.6 min (bands at 48 k-points) to 5.1 min (bands at 143 k-points) on 16 vCPUs (AMD EPYC), summing to 13 min.", "BoltzTraP2, band interpolation and Boltzmann transport (4 atoms, 5 bands, 240 irreducible k-points): 5 s on 4 vCPUs (Intel Xeon).", "BoltzTraP2, band interpolation and search for valleys (4 atoms, 5 bands, 240 irreducible k-points): 3 s on 4 vCPUs (Intel Xeon).", "Together these used 3.6 vCPU-hours."]}}